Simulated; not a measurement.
{"formula": "TlOsO4", "space_group": "I4_1/a", "property": "relaxed structure and formation energy", "method": {"name": "r²SCAN", "program": "our DFT code", "known_error": "On oxides and halides in our tests, it missed measured formation enthalpies by 0.07 eV per atom and volumes by 1% on average. Its competing phases and elements may have used any of our builds. Put on one zero, their energies agreed within 0.13 meV per atom in nine of ten, but about one magnetic run in fifty ended in another state."}, "notes": ["A learned potential took the relaxation's first steps, and DFT finished it. No distortion of lower symmetry was looked for, except any that an order of spins or orbitals brings, so the crystal may be unstable against one.", "The hull is built from a list of measured and predicted phases of these elements, in the same method. Most of those were relaxed by a learned potential and then loosely by DFT, which in a few left the potential's cell as it was.", "In our tests the cohesive energies of 22 transition metals missed by 0.4 eV per atom on average, and a compound carries its elements' errors in proportion.", "Without spin–orbit coupling, which lowers free atoms of Tl, Pb, Bi and Po, the cohesive energy is too high.", "The formation energy is relative to hcp Tl, hcp Os and O₂ molecules.", "Our list of phases has no other structure of this formula, so none was compared.", "Without a U, r²SCAN can turn an insulating oxide or halide with moments into a metal.", "r²SCAN can give a metal moments that are too large, or that the real one lacks, and can choose the wrong order."], "caution": "Some of these results are doubtful; see the notes after them.", "structure": {"origin_choice": 2, "cell": {"a": 5.859, "c": 12.629}, "sites": [["Tl", "4a", 0, 0.25, 0.125], ["Os", "4b", 0, 0.25, 0.625], ["O", "16f", 0.13, 0.0313, 0.6966]], "relaxed_in": "r²SCAN", "before_relaxation": {"source": "a calculated one, made by putting other elements into a structure from the Materials Project or the Crystallography Open Database and relaxing it with the learned potential PET-OMat", "space_group": "I4_1/a", "origin_choice": 2, "cell": {"a": 5.917, "c": 13.131}, "sites": [["Tl", "4a", 0, 0.25, 0.125], ["Os", "4b", 0, 0.25, 0.625], ["O", "16f", 0.122, 0.0309, 0.6985]]}}, "values": {"formation_energy_eV_per_atom": -1.022, "energy_above_hull_meV_per_atom": 30, "cohesive_energy_eV_per_atom": 4.62, "band_gap_eV": 0.0, "states_at_fermi_level_per_eV_per_atom": 0.07, "unenhanced_sommerfeld_coefficient_mJ_per_K2_per_mol_of_atoms": 0.17, "density_g_per_cm3": 7.03, "volume_Å3_per_atom": 18.06, "magnetic_order": "antiferromagnetic", "kind_of_order_is_decided_in_this_method": true, "net_moment_μB_per_formula_unit": 0.0, "formation_energy_with_spin_orbit_eV_per_atom": -0.99, "band_gap_with_spin_orbit_eV": 0.0, "states_at_fermi_level_with_spin_orbit_per_eV_per_atom": null, "dimensions_of_bonding": 3, "is_polar": false, "nearest_neighbours_Å": {"Os–O": 1.74, "Tl–O": 2.87}, "neighbours": {"Tl": "8 O (4 at 2.87 and 4 at 2.89 Å) [TlO₈ triangular dodecahedron]", "Os": "4 O at 1.74 Å [OsO₄ tetrahedron, angles 106 to 118°]", "O": "1 Os at 1.74 Å and 2 Tl at 2.87 and 2.89 Å"}, "lowest_mixture_of_other_formulas": [{"formula": "Tl2OsO5", "space_group": "P6_3/m", "share_of_atoms": 0.533, "formation_energy_eV_per_atom": -1.019, "structure_is_by_analogy": true}, {"formula": "TlOs2O6", "space_group": "R-3m", "share_of_atoms": 0.3, "formation_energy_eV_per_atom": -1.128, "structure_is_by_analogy": true}, {"formula": "OsO4", "space_group": "C2/c", "share_of_atoms": 0.167, "formation_energy_eV_per_atom": -1.023, "structure_is_from": "the Materials Project"}], "energy_above_that_mixture_meV_per_atom": 30}, "notes_on_the_results": {"notes": ["The values with spin–orbit coupling rest on a further run, with no atom moved and the spins started along c. All the others leave it out. In our tests on six compounds, our DFT code and VASP differed by 0.01 eV per atom on average in the coupling's effect on the formation energy. The states vary steeply with energy near the Fermi level, so their average can be far from the density at that level itself.", "The states at the Fermi level are averaged over about 0.1 eV. Its bands overlap so little that this average may be what gives it most of them, so they and the Sommerfeld coefficient are only rough.", "Through its 8 O, Tl shares edges with 4 Tl, and corners with 8 Os. Through its 4 O, Os shares corners with 8 Tl.", "The relaxed crystal is itself among the listed phases, one from Alexandria.", "The Os ions lie on a symmetry axis and, by a rough count from the net moment, may have their d level partly filled, and no run started from a Jahn–Teller distortion that alternates from ion to ion. So r²SCAN could have missed a gap that needs such a distortion, or an order of the orbitals or charges.", "Any gap is under 0.05 eV, as the valence and conduction bands touch or nearly do. They are at most 0.01 eV apart.", "With spin–orbit coupling any gap is at most 0.02 eV."]}, "run_times": {"relaxation_and_ground_state": ["Our DFT code, r²SCAN single point, 4 runs (12 atoms): from 10 s (128 k-points, light settings) to 21 s (128 k-points, spin-polarised, light settings) on 4 vCPUs (Intel Xeon), summing to 62 s.", "Our DFT code, r²SCAN single point, 4 runs (24 atoms, 64 k-points, spin-polarised, light settings): 6 to 23 s each on 16 vCPUs, summing to 59 s.", "Our DFT code, r²SCAN relaxation, 3 runs (12 atoms, spin-polarised): from 15 s (432 k-points, 2 steps) to 35 s (432 k-points, 5 steps) on 16 vCPUs (Intel Xeon), summing to 70 s.", "Our DFT code, r²SCAN single point with band energies, 2 runs (12 atoms, 432 k-points, spin-polarised): 34 s (bands at 3 k-points) and 64 s (bands at 160 k-points) on 16 vCPUs (Intel Xeon).", "Our DFT code, r²SCAN single point with density of states (12 atoms, 75 k-points, 600-point k-mesh for the density of states, spin-polarised): 23 s on 16 vCPUs (Intel Xeon).", "Our DFT code, r²SCAN+SOC single point with density of states (12 atoms, 75 k-points, 600-point k-mesh for the density of states): 48 s on 16 vCPUs (AMD EPYC).", "Our DFT code, r²SCAN+SOC single point with band energies (12 atoms, 75 k-points, bands at 10 k-points): 19 s on 16 vCPUs (Intel Xeon).", "Together these used 89 vCPU-minutes."]}}